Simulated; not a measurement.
{"conductor": "Al3Sc (L12)", "boundary": "Σ3 (112)[1-10] symmetric tilt boundary", "disorientation_deg": 60.0, "guest": "F as an interstitial", "series": ["The resistance that guests add to the Σ3 (112)[1-10] symmetric tilt boundary of Al3Sc (L12)", "The resistance that F adds to conductors' grain boundaries"], "method": "Landauer transmission at zero bias between two semi-infinite perfect crystals, from plane-wave PAW DFT in our DFT code, in r²SCAN, PBEsol and LAK (the meta-GGA of Lebeda, Aschebrock and Kümmel), all on one structure. The junction's potential comes from a slab of 237 atoms, with about 15 Å or more of each crystal, k-points that span 38 Å or more, a Gaussian smearing of 0.1 eV and no search for lower electronic states. Each crystal's potential comes from a bulk run of its own. The plane waves fade out smoothly around 570 eV in r²SCAN, 510 eV in PBEsol and 570 eV in LAK. The conductance per area, G, is averaged over the electrons' energies at 300 K, with the atoms at rest, and is summed over 465 inequivalent k-points in r²SCAN, which the program refined. With G₁ and G₂ the perfect crystals' ballistic conductances, the specific resistance is 1/G − (1/G₁ + 1/G₂)/2, a formula that takes the arriving electrons' directions to be randomised. 1 fΩ m² is 10⁻¹⁵ Ω m². Those sizes and methods are of the cell with 1.22 guests per nm². The clean boundary has the same cutoffs, in its own repeat.", "structure_found_by": "The clean boundary is flat, ordered and at 0 K. 9,263 trials on interatomic potentials, ranked by the learned potential PET-MAD, proposed its forms, at the crystal's own composition. r²SCAN relaxed the best in a periodic bicrystal, whose boundaries are about 13 Å apart, and this is the lowest that ended soundly, or the simplest that ties with it. It was then set between two perfect crystals at r²SCAN's lattice, which were held at the offset of that bicrystal's grains, and r²SCAN relaxed the 19 Å between them again, in a slab with about 7 Å or more of each. At 0.61 guests per nm², a learned potential proposed the guest's sites, r²SCAN relaxed 9 of them, and the lowest sound one was taken. Each denser cell starts from that site in a smaller repeat, with no new search, so it needn't be the lowest form at its coverage, and whether it would form wasn't calculated. Every cell was relaxed as a bicrystal with guests at one of its two boundaries, whose grains could part and slide, and then between perfect crystals as the clean one was. The guests are an ordered array, and not a random one. The dilute guest had no moment over 0.1 μB, so no cell has spin.", "tests": "On 15 ordered grain boundaries in 11 conductors, 25 Å of each crystal in the slab changed the resistance by at most 0.5%. Relaxing a region about 10 Å thicker around each of those boundaries changed its resistance by at most 2%. As a second code, SIESTA with TBtrans repeated 200 of our smaller ordered boundaries in PBEsol, on the same structures and by the same formula. Of those, 95 had a guest, and 183 were drawn at random. It gave no result on 2 more. Our DFT code's whole resistance differed from SIESTA's by a median 1.3%, and by at most 20%. In seven null tests, in which the guest was the host's own atom in a shaken supercell, the resistance came within 1.5% of the clean boundary's, and our margin for a real change is twice that. Without the refined run, what the guests add in the main method moved by a median 0.2% of the clean boundary's resistance, and by at most 3%, in 51 cells of 19 cases. A null test at copper's coherent twin was then 3.6% off, so without that run the margin is 7% at a boundary that reflects under a tenth.", "lab_check": "We found no usable measurement of what a known amount of an impurity adds to a boundary's resistance. On elemental metals' clean boundaries this method missed its lab check, as in earlier studies, since real polycrystals resisted up to several times as much.", "the_dilute_site": {"about": "In r²SCAN, PBEsol and RPBE, on r²SCAN's structures, scaled to each method's lattice, at a fixed length and at 0 K. A negative energy favours the boundary over the guest's lowest such site in the bulk. In 20 tests, twice the area moved such an energy by about 0.04 eV on average (3 to 6% of the mean size), and by 0.2 eV at most. The lab check above isn't of these energies.", "sort": "an added atom", "distance_from_the_boundary's_plane_A": 0.9, "segregation_energy_eV": {"r²SCAN": -1.14, "PBEsol": -1.03, "RPBE": -1.01}}, "by_coverage": [{"guests_per_nm2": 0.61, "guests'_spacing_along_their_rows_and_between_those_A": [13.6, 12.1], "doubts": ["Some of these results are doubtful; see the notes after them."], "results": {"r²SCAN": {"specific_resistance_fOhm_m2": 1.76, "conductance_per_fOhm_m2": 0.2827, "perfect_crystal's_ballistic_conductance_per_fOhm_m2": 0.562, "percent_of_channels_reflected": 49.7, "program's_estimate_of_the_k_sum's_error_in_the_conductance_percent": 0.7}, "PBEsol": {"specific_resistance_fOhm_m2": 1.74, "conductance_per_fOhm_m2": 0.2851, "perfect_crystal's_ballistic_conductance_per_fOhm_m2": 0.564, "percent_of_channels_reflected": 49.5, "program's_estimate_of_the_k_sum's_error_in_the_conductance_percent": 0.7}, "LAK": {"specific_resistance_fOhm_m2": 1.75, "conductance_per_fOhm_m2": 0.283, "perfect_crystal's_ballistic_conductance_per_fOhm_m2": 0.561, "percent_of_channels_reflected": 49.6, "program's_estimate_of_the_k_sum's_error_in_the_conductance_percent": 0.7}}, "clean_boundary's_specific_resistance_fOhm_m2": {"r²SCAN": 1.78, "PBEsol": 1.74, "LAK": 1.77}, "added_resistance_fOhm_m2": {"r²SCAN": -0.02, "PBEsol": 0.0, "LAK": -0.02}, "added_as_percent_of_the_clean": {"r²SCAN": -1, "PBEsol": 0, "LAK": -1}, "agreement": "The change is within our margin of 3% in every method.", "in_r²SCAN": {"guest's_neighbours_within_1.25_times_its_shortest_bonds_A": {"Al": [1.91, 1.92], "Sc": [2.19]}, "widening_over_the_clean_boundary_A": 0.07, "grains'_slide_from_the_start_A": 0.03, "largest_change_in_a_distance_under_3.5_A_from_the_start_A": 0.03, "guest's_Bader_charge_e": -1.05}, "notes_on_the_results": {"doubts": ["In r²SCAN and PBEsol and LAK this cell or the clean one lacks the second, refined self-consistent run, so their difference is less sure.", "In the transmission's longer slab r²SCAN leaves a force of 0.10 eV/Å on a relaxed atom."]}}, {"guests_per_nm2": 1.22, "guests'_spacing_along_their_rows_and_between_those_A": [7.1, 11.6], "doubts": ["Some of these results are doubtful; see the notes after them."], "results": {"r²SCAN": {"specific_resistance_fOhm_m2": 1.75, "conductance_per_fOhm_m2": 0.2833, "perfect_crystal's_ballistic_conductance_per_fOhm_m2": 0.561, "percent_of_channels_reflected": 49.5, "program's_estimate_of_the_k_sum's_error_in_the_conductance_percent": 0.8}, "PBEsol": {"specific_resistance_fOhm_m2": 1.73, "conductance_per_fOhm_m2": 0.2859, "perfect_crystal's_ballistic_conductance_per_fOhm_m2": 0.564, "percent_of_channels_reflected": 49.3, "program's_estimate_of_the_k_sum's_error_in_the_conductance_percent": 0.8}, "LAK": {"specific_resistance_fOhm_m2": 1.74, "conductance_per_fOhm_m2": 0.2838, "perfect_crystal's_ballistic_conductance_per_fOhm_m2": 0.56, "percent_of_channels_reflected": 49.4, "program's_estimate_of_the_k_sum's_error_in_the_conductance_percent": 0.8}}, "clean_boundary's_specific_resistance_fOhm_m2": {"r²SCAN": 1.78, "PBEsol": 1.74, "LAK": 1.77}, "added_resistance_fOhm_m2": {"r²SCAN": -0.03, "PBEsol": -0.01, "LAK": -0.04}, "added_as_percent_of_the_clean": {"r²SCAN": -2, "PBEsol": -1, "LAK": -2}, "agreement": "The change is within our margin of 3% in every method.", "in_r²SCAN": {"guest's_neighbours_within_1.25_times_its_shortest_bonds_A": {"Al": [1.88, 1.93], "Sc": [2.2]}, "widening_over_the_clean_boundary_A": 0.13, "grains'_slide_from_the_start_A": 0.1, "largest_change_in_a_distance_under_3.5_A_from_the_start_A": 0.17, "guest's_Bader_charge_e": -1.05}, "notes_on_the_results": {"doubts": ["In r²SCAN and PBEsol and LAK this cell or the clean one lacks the second, refined self-consistent run, so their difference is less sure.", "In the transmission's longer slab r²SCAN leaves a force of 0.11 eV/Å on a relaxed atom."]}}], "the_boundary": {"about": "In r²SCAN, for the clean boundary in the periodic bicrystal. A bond joins unlike atoms within 3.61 Å. An atom is disturbed if its neighbours lie, as a root mean square, over a tenth of the shortest bond from their places in either grain.", "lattice_constants_A": [4.087, 4.087, 4.087], "energy_J_m2": 0.94, "excess_volume_A3_per_A2": 0.29, "repeat's_area_A2": 81.8, "the_boundary's_plane_is": "no mirror or glide plane", "disturbed_atoms_per_nm2": 31.8, "net_bonds_missing_per_nm2": 4.9, "shortest_distances_A": {"bicrystal": {"Al–Al": 2.67, "Al–Sc": 2.76, "Sc–Sc": 3.05}, "bulk": {"Al–Al": 2.89, "Al–Sc": 2.89, "Sc–Sc": 4.09}}}, "structure_at_1.22_guests_per_nm2": {"guest's_place_among_the_atoms_between_counted_from_0": 42, "repeat_in_the_plane_A": [[11.5587, 0.0, 0.0], [0.0, 7.0782, 0.0]], "lower_crystal": {"fills_the_heights_below_A": 3.108, "vectors_A": [[5.7793, 0.0, 0.0], [0.0, 7.0782, 0.0], [-2.8897, 2.3594, 1.6684]], "atoms_A": [["Sc", 2.888, -0.106, 4.359], ["Al", 1.443, -0.106, 6.862], ["Al", 4.333, -0.106, 6.862], ["Al", 2.888, 2.253, 6.027]]}, "atoms_between_A": [["Al", 7.227, 2.255, 3.52], ["Al", 10.111, 2.255, 3.522], ["Al", 1.447, 2.257, 3.524], ["Al", 4.327, 2.256, 3.523], ["Al", 5.777, 6.963, 4.362], ["Al", 0.0, 6.963, 4.368], ["Sc", 2.885, 6.967, 4.356], ["Sc", 8.672, 6.966, 4.355], ["Al", 4.331, 4.61, 5.2], ["Al", 7.222, 4.609, 5.198], ["Al", 10.122, 4.612, 5.208], ["Al", 1.442, 4.612, 5.208], ["Al", 2.885, 2.256, 6.017], ["Al", 8.672, 2.25, 6.015], ["Sc", 0.001, 2.246, 6.027], ["Sc", 5.776, 2.241, 6.018], ["Al", 7.233, 6.957, 6.851], ["Al", 4.32, 6.959, 6.857], ["Al", 10.121, 6.954, 6.87], ["Al", 1.444, 6.956, 6.873], ["Al", 5.77, 4.613, 7.694], ["Sc", 8.675, 4.602, 7.732], ["Al", 0.009, 4.606, 7.741], ["Sc", 2.89, 4.608, 7.751], ["Al", 7.234, 2.22, 8.478], ["Al", 10.133, 2.233, 8.504], ["Al", 4.335, 2.242, 8.503], ["Al", 1.441, 2.242, 8.516], ["Sc", 5.764, 6.978, 9.323], ["Al", 8.66, 6.932, 9.39], ["Al", 2.903, 6.942, 9.403], ["Sc", 0.022, 6.967, 9.4], ["Al", 7.145, 4.595, 10.191], ["Al", 10.151, 4.635, 10.288], ["Al", 1.498, 4.663, 10.373], ["Al", 4.363, 4.642, 10.405], ["Sc", 8.676, 2.227, 10.891], ["Sc", 2.891, 2.246, 10.906], ["Al", 5.778, 2.306, 10.94], ["Al", 0.006, 2.305, 10.996], ["Al", 7.151, 0.011, 11.916], ["Al", 10.101, 7.033, 11.922], ["F", 7.572, 5.256, 11.957], ["Al", 1.567, 6.978, 11.962], ["Al", 4.371, 6.891, 11.969], ["Sc", 11.523, 4.773, 12.938], ["Al", 4.368, 2.374, 13.244], ["Al", 7.158, 2.343, 13.277], ["Al", 1.457, 2.312, 13.292], ["Al", 10.042, 2.334, 13.294], ["Sc", 2.907, 4.793, 13.761], ["Sc", 8.559, 4.762, 13.86], ["Al", 5.668, 4.85, 14.042], ["Al", 10.099, 7.05, 14.699], ["Al", 1.328, 7.052, 14.704], ["Al", 7.114, 0.043, 14.756], ["Al", 4.295, 0.063, 14.772], ["Al", 2.841, 2.416, 15.644], ["Al", 8.614, 2.392, 15.661], ["Sc", 11.503, 2.383, 15.665], ["Sc", 5.725, 2.428, 15.704], ["Al", 1.373, 4.779, 16.316], ["Al", 10.088, 4.774, 16.343], ["Al", 4.251, 4.784, 16.426], ["Al", 7.183, 4.771, 16.448], ["Al", 11.5, 0.015, 17.253], ["Al", 5.716, 0.021, 17.265], ["Sc", 8.617, 0.016, 17.282], ["Sc", 2.818, 0.031, 17.289], ["Al", 1.387, 2.388, 18.111], ["Al", 10.056, 2.381, 18.116], ["Al", 4.27, 2.389, 18.132], ["Al", 7.171, 2.384, 18.136], ["Sc", 11.502, 4.751, 18.901], ["Al", 2.822, 4.752, 18.933], ["Al", 8.616, 4.746, 18.938], ["Sc", 5.717, 4.755, 18.94], ["Al", 4.272, 0.024, 19.789], ["Al", 1.38, 0.024, 19.78], ["Al", 10.058, 0.022, 19.779], ["Al", 7.167, 0.024, 19.788], ["Al", 5.72, 2.391, 20.63], ["Al", 11.5, 2.392, 20.617], ["Sc", 8.613, 2.386, 20.615], ["Sc", 2.828, 2.39, 20.61], ["Al", 7.173, 4.753, 21.451], ["Al", 4.268, 4.754, 21.452], ["Al", 1.387, 4.753, 21.444], ["Al", 10.054, 4.751, 21.445], ["Al", 8.611, 0.031, 22.288], ["Al", 2.829, 0.032, 22.287], ["Sc", 11.499, 0.031, 22.283], ["Sc", 5.721, 0.03, 22.285]], "upper_crystal": {"fills_the_heights_above_A": 22.71, "vectors_A": [[-5.7793, 0.0, 0.0], [0.0, -7.0782, 0.0], [2.8897, -2.3594, 1.6684]], "atoms_A": [["Sc", 5.72, 4.758, 18.956], ["Al", 7.165, 4.758, 21.459], ["Al", 4.275, 4.758, 21.459], ["Al", 5.72, 2.398, 20.625]]}}, "run_times": ["r²SCAN relaxation between two leads, in our DFT code (156 atoms): 12 s on one H200.", "r²SCAN relaxation of a bicrystal and its third vector, in our DFT code, 4 runs (120 to 241 atoms): 68 to 293 s each on 32 vCPUs (AMD EPYC, Intel Xeon).", "r²SCAN relaxation between two leads, in our DFT code, 2 runs (157 to 313 atoms): 461 to 532 s each on 32 vCPUs (Intel Xeon).", "r²SCAN transmission in our DFT code (473 atoms): 3,771 s on one H100.", "PBEsol transmission in our DFT code (473 atoms): 2,620 s on one H100.", "LAK transmission in our DFT code (473 atoms): 3,775 s on one H100.", "r²SCAN transmission in our DFT code, 2 runs (236 to 237 atoms): 4,070 to 4,364 s each on 32 vCPUs (AMD EPYC, AMD EPYC 9755).", "PBEsol transmission in our DFT code, 2 runs (236 to 237 atoms): 2,548 to 3,187 s each on 32 vCPUs (AMD EPYC, Intel Xeon).", "LAK transmission in our DFT code, 2 runs (236 to 237 atoms): 2,764 to 24,532 s each on 32 vCPUs (AMD EPYC, Intel Xeon)."]}